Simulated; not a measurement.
{"formula": "CaLaPt2As2", "space_group": "P-3m1", "property": "relaxed structure and formation energy", "method": {"name": "r²SCAN", "program": "our DFT code", "known_error": "On compounds other than oxides and halides in our tests, it missed measured formation enthalpies by 0.06 eV per atom and volumes by 1.6% on average. Its competing phases and elements may have used any of our builds. Put on one zero, their energies agreed within 0.13 meV per atom in nine of ten, but about one magnetic run in fifty ended in another state."}, "notes": ["A learned potential took the relaxation's first steps, and DFT finished it. No distortion of lower symmetry was looked for, except any that an order of spins or orbitals brings, so the crystal may be unstable against one.", "The values with spin–orbit coupling rest on a further run, with no atom moved. All the others leave it out. In our tests on six compounds, our DFT code and VASP differed by 0.01 eV per atom on average in the coupling's effect on the formation energy.", "The hull is built from a list of measured and predicted phases of these elements, in the same method. Most of those were relaxed by a learned potential and then loosely by DFT, which in a few left the potential's cell as it was.", "In our tests the cohesive energies of 22 transition metals missed by 0.4 eV per atom on average, and a compound carries its elements' errors in proportion.", "The states at the Fermi level are averaged over about 0.1 eV.", "Our list of phases has no other structure of this formula, so none was compared."], "values": {"formation_energy_eV_per_atom": -1.312, "energy_above_hull_meV_per_atom": 1, "cohesive_energy_eV_per_atom": 5.16, "band_gap_eV": 0.0, "states_at_fermi_level_per_eV_per_atom": 0.22, "unenhanced_sommerfeld_coefficient_mJ_per_K2_per_mol_of_atoms": 0.52, "density_g_per_cm3": 9.05, "volume_Å3_per_atom": 21.98, "magnetic_order": "none", "formation_energy_with_spin_orbit_eV_per_atom": -1.294, "band_gap_with_spin_orbit_eV": 0.0, "states_at_fermi_level_with_spin_orbit_per_eV_per_atom": 0.29, "dimensions_of_bonding": 3, "is_polar": false, "nearest_neighbours_Å": {"Pt–As": 2.48, "Ca–Pt": 3.19, "La–As": 3.23}, "neighbours": {"Ca": "6 Pt at 3.19 Å and 6 As at 3.23 Å [CaAs₆ octahedron, angles 83 to 97°]", "La": "6 As at 3.23 Å and 6 Pt at 3.26 Å [LaAs₆ octahedron, angles 83 to 97°]", "Pt": "3 As at 2.48 Å, 3 Ca at 3.19 Å and 3 La at 3.26 Å [PtAs₃ trigonal plane]", "As": "3 Pt at 2.48 Å, 3 Ca at 3.23 Å and 3 La at 3.23 Å"}, "lowest_mixture_of_other_formulas": [{"formula": "CaPtAs", "space_group": "I4_1md", "share_of_atoms": 0.5, "formation_energy_eV_per_atom": -1.153, "structure_is_from": "Alexandria"}, {"formula": "LaPtAs", "space_group": "P6_3/mmc", "share_of_atoms": 0.5, "formation_energy_eV_per_atom": -1.473, "structure_is_by_analogy": true}], "energy_above_that_mixture_meV_per_atom": 1}, "structure": {"cell": {"a": 4.289, "c": 8.279}, "sites": [["Ca", "1a", 0, 0, 0], ["La", "1b", 0, 0, 0.5], ["Pt", "2d", "1/3", "2/3", 0.2434], ["As", "2d", "1/3", "2/3", 0.7502]], "relaxed_in": "r²SCAN", "before_relaxation": {"source": "a calculated one from the Alexandria database", "space_group": "P-3m1", "cell": {"a": 4.32, "c": 8.287}, "sites": [["Ca", "1a", 0, 0, 0], ["La", "1b", 0, 0, 0.5], ["Pt", "2d", "1/3", "2/3", 0.2418], ["As", "2d", "1/3", "2/3", 0.7451]]}}, "notes_on_the_results": {"notes": ["Through its 6 As, Ca shares faces with 2 La, edges with 6 Ca and 6 Pt, and corners with 12 La and 6 Pt. Through its 6 As, La shares faces with 2 Ca, edges with 6 La and 6 Pt, and corners with 12 Ca and 6 Pt. Through its 3 As, Pt shares edges with 3 Ca and 3 La, and corners with 3 Ca, 3 La and 6 Pt (Pt–As–Pt 120°).", "The formation energy is relative to fcc Ca, double hcp La, fcc Pt and black As (not its usual form).", "No lower state came from starting with parallel spins."]}, "run_times": {"relaxation_and_ground_state": ["The learned potential PET-MAD, first guess at the structure, which DFT may not use (6 atoms): 13 s on 4 vCPUs (AMD EPYC).", "Our DFT code, r²SCAN single point, 5 runs (6 atoms): from 7 s (288 k-points, light settings) to 16 s (882 k-points) on 4 vCPUs (AMD EPYC), summing to 49 s.", "Our DFT code, r²SCAN relaxation (6 atoms, 375 k-points, 6 steps): 18 s on 4 vCPUs (AMD EPYC).", "Our DFT code, r²SCAN single point with band energies (6 atoms, 405 k-points, bands at 208 k-points): 17 s on 4 vCPUs (AMD EPYC).", "Our DFT code, r²SCAN single point with density of states (6 atoms, 196 k-points, 1,568-point k-mesh for the density of states): 12 s on 4 vCPUs (AMD EPYC).", "Our DFT code, r²SCAN+SOC single point with density of states (6 atoms, 196 k-points, 1,568-point k-mesh for the density of states): 16 s on 16 vCPUs (AMD EPYC).", "Together these used 12 vCPU-minutes."]}}